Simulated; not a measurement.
{"formula": "Li2CaTiO4", "space_group": "I-42m", "property": "spin–orbit splittings at the band edges", "method": {"name": "r²SCAN with spin–orbit coupling", "program": "dft", "known_error": "In our tests on 11 semiconductors with no atom heavier than tellurium, r²SCAN's split-off energies were typically 5% under the measured ones (in Carrier and Wei, arXiv:cond-mat/0403409), while its gaps are usually too narrow, and its spin splittings have had only one test against measurement (Sakano et al., arXiv:1205.3005)."}, "notes": ["The bands, and so the gap, were made self-consistent with spin–orbit coupling, with no atom moved.", "Coordinates of k are in the reciprocal axes of the conventional cell.", "The remaining notes are on the crystal's structure and ground state.", "In a wide-gap oxide of Ti, V, Nb, Ta, Mo or W, the gap in r²SCAN is typically 0 to 15% below the measured edge of absorption, by our tests."], "structure": {"cell": {"a": 5.171, "c": 6.644}, "sites": [["Li", "4d", 0, 0.5, 0.25], ["Ca", "2a", 0, 0, 0], ["Ti", "2b", 0, 0, 0.5], ["O", "8i", 0.2079, 0.2079, 0.3485]], "relaxed_in": "r²SCAN", "starting_structure": "a calculated one, made by putting other elements into a structure from the Materials Project or the Crystallography Open Database and relaxing it with the learned potential PET-OMat"}, "values": {"r²SCAN_gap_without_the_coupling_eV": 4.98, "r²SCAN_gap_with_the_coupling_eV": 4.97, "valence_top_at": "zone-boundary point k = (0, 0, 1)", "conduction_bottom_at": "near k = (0.14, 0.03, 1)", "valence_spin_splitting_meV": 0, "valence_spin_splitting_coefficient_α_eV_Å": "under 0.05", "conduction_spin_splitting_meV": 8, "conduction_spin_splitting_coefficient_α_eV_Å": "under 0.05"}, "ground_state": {"method": "r²SCAN", "program": "dft", "energy_above_hull_meV_per_atom": 25, "magnetic_order": "none"}, "notes_on_the_results": {"notes": ["Without the coupling, the valence edge at the zone-boundary point k = (0, 0, 1) has three levels within 283 meV. With it, the second pair of levels there lies 277 meV lower than the first, and the third 289 meV lower. The closest fit to one threefold level has a split-off energy of 18 meV. That doesn't count as a value, since unrelated levels can fit so small an energy by chance.", "Without the coupling, the conduction edge isn't a threefold level that lies clear of the other bands, so it gets no split-off energy.", "Spins at the valence edge: the band's two branches lie within 1 meV of each other. Near the zone-boundary point k = (0, 0, 1) they have no splitting that is linear in k, or one with a coefficient under 0.05 eV Å. The fit gives about 0.028, which is too small to be resolved here.", "Spins at the conduction edge: the band's two branches lie 8.4 meV apart. The edge lies 0.172 Å⁻¹ from the zone-boundary point k = (0, 0, 1), where time reversal makes them meet, and 6.5 meV lower than the band there. Near that point they have no splitting that is linear in k, or one with a coefficient under 0.05 eV Å. The fit gives about 0.028, which is too small to be resolved here."]}, "run_times": {"this_property": ["r²SCAN+SOC single point with band energies (8 atoms, 5×5×5 k-mesh, with a search for the band edges over many further k-points): 9 s on 16 vCPUs (Intel Xeon)."]}}